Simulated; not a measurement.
{"material": "amorphous SiO₂/largely crystalline HfO₂ with an oxide layer of 75% Te and 25% La", "family": "dipole layers between amorphous silica and largely crystalline hafnia", "design": {"dopant": "Te", "codopant": "La", "share": 25}, "added_cations_1e14_per_cm2": {"La": 1.81, "Te": 5.44}, "method": "Learned potentials made this structure. NEP89 quenched the two films, and PET-MAD relaxed them, and then, with every mass set to 25 u, melted the middle of the stack at 5000 K, held it at 3200 K for 4.5 ps, cooled it to 1400 K in 9 ps and then to 100 K, and relaxed it. r²SCAN at 500 eV (PAW, Γ point, dipole correction) then relaxed it for up to 12 steps, towards 0.12 eV/Å. Atoms tagged 0 stayed where the potentials put them, and those tagged 2 moved as one body. The undoped stacks' and crystalline oxides' values were calculated beforehand in the DFT code, with the same PAW files. A threshold shift is the vacuum step of a blank, which is the same stack with a layer of HfO₂, less this stack's.", "check_against_measurements": "This method missed its check: for six elements, differences between mean shifts were 0.32 V off, where 0.25 was allowed and predicting no change gives 0.44. That supports a large change's direction, and not its size. The other quantities are unchecked. No measured shift was compared for Te.", "limits": "There is no silicon channel, gate metal or fixed charge, and the layer was put at the interface by hand. The potentials have no explicit long-range electrostatics. PET-MAD's energies favour large dipoles more than r²SCAN's do, so it probably exaggerates differences between layers. The slab's free faces can set its gap. The melt's height is fixed by an assumed volume for each oxide, which the added thickness mostly repeats.", "note": "This is one small glass. Its step scatters from glass to glass by 0.6 to 1.2 V, depending on the layer, so only the mean of many is a prediction. A state's shares are as the DFT code divides it among the atoms, and another division would give other shares.", "zero_of_the_shifts": "The blank only adds HfO₂ to HfO₂, which should shift nothing, yet its vacuum step lies 0.26 ± 0.05 V from that of the stack with no layer, for an unknown cause. So the zero of these shifts is unsure by about that much, and those from the blank were mostly more negative than the measured ones.", "threshold_shift_of_all_cells_V": {"mean": -0.716, "standard_error": 0.081, "cells": 128, "mean_from_the_stack_with_no_layer": -0.451}, "r2SCAN": {"vacuum_step_hafnia_less_silica_eV": -1.503, "slab_gap_eV": 3.674, "highest_filled_state_shares": {"O": 0.95, "Si": 0.0, "Hf": 0.05, "La": 0.0, "Te": 0.0}, "lowest_empty_state_shares": {"O": 0.45, "Si": 0.01, "Hf": 0.06, "La": 0.01, "Te": 0.47}, "threshold_shift_V": -0.141, "largest_force_left_eV_per_angstrom": 0.12, "dopants": {"La": {"effective_coordination_number": 6.17, "oxygen_bond_angstrom": 2.422, "share_of_its_oxygens_on_Si": 0.46, "share_of_its_oxygens_on_Hf": 0.54}, "Te": {"effective_coordination_number": 3.18, "oxygen_bond_angstrom": 1.9, "share_of_its_oxygens_on_Si": 0.42, "share_of_its_oxygens_on_Hf": 0.53}}, "Si_O_Si_bridges": 41, "oxygens_on_one_Si": 14, "O_O_bonds": 0}, "structure_from_the_learned_potentials": {"cell_angstrom": [10.5, 10.5, 30.0], "elements": "O Si Si O O Si Si O O Si O O Si O O O O O Si O O O O O O O O O Si O O Si O O O Si Si O O O Si O O O Si O O Si O O Si Si Si O Si O O O O Si O O Si Si Si O Si Si O O O O O O Hf O Hf Hf O O O O Hf Hf O Hf O O O O O O Hf Hf O O Hf Hf O O Hf O O Hf Hf O O O O Hf Hf O O Hf O O Hf O O O O O Hf O O Hf O Hf O Hf O O O O Hf O O O Hf O O O O Hf O La O O Te O O O O O O O O Te O La Te O Te O O Te Te", "tags": "01110100000101101000111101010101000000001111011110100011100101011101100111221122212122111222121122112212222111121121112212121211122222121122112111111111111111111111111", "positions_angstrom": [[0.079, 10.281, 7.7], [9.869, 2.726, 10.372], [7.271, 6.407, 10.098], [9.996, 1.226, 9.716], [1.404, 2.57, 7.496], [7.134, 3.722, 9.004], [5.028, 10.358, 7.064], [2.867, 2.865, 5.386], [10.083, 4.404, 7.72], [9.795, 4.608, 6.108], [2.537, 8.238, 8.468], [8.441, 3.244, 9.808], [1.362, 2.436, 5.875], [4.917, 4.997, 18.673], [0.678, 3.602, 9.84], [9.0, 10.304, 5.541], [8.734, 6.476, 10.848], [5.268, 10.115, 8.644], [1.043, 3.939, 8.296], [8.203, 4.44, 5.757], [0.104, 9.334, 9.781], [6.183, 5.799, 11.192], [8.322, 7.74, 14.45], [2.407, 9.843, 12.082], [4.459, 1.349, 6.761], [6.322, 3.005, 16.195], [0.972, 0.906, 5.484], [5.762, 9.677, 10.992], [0.024, 10.211, 6.063], [9.716, 8.367, 12.276], [4.045, 9.175, 6.531], [3.255, 3.29, 12.998], [6.815, 3.069, 7.54], [0.403, 8.743, 5.541], [2.076, 5.134, 7.901], [9.358, 0.05, 8.752], [3.682, 5.298, 8.123], [0.218, 3.483, 5.348], [10.279, 6.094, 5.658], [7.656, 1.917, 5.422], [5.066, 4.671, 10.774], [4.824, 0.124, 13.191], [5.865, 3.454, 10.028], [4.295, 4.174, 12.122], [0.621, 7.326, 6.282], [4.012, 5.305, 9.715], [9.997, 2.407, 11.916], [6.466, 9.374, 9.569], [6.637, 7.754, 9.452], [2.228, 7.192, 6.071], [3.246, 0.372, 12.905], [4.264, 2.882, 6.232], [7.805, 0.562, 6.286], [8.265, 0.832, 7.831], [1.015, 5.256, 13.955], [3.001, 1.87, 12.241], [7.285, 5.342, 8.868], [6.435, 10.212, 6.282], [4.238, 3.925, 7.49], [3.225, 5.704, 16.217], [4.31, 6.599, 7.37], [0.844, 7.066, 10.412], [3.308, 7.849, 7.08], [8.783, 8.984, 13.511], [0.972, 8.109, 9.124], [2.141, 5.962, 14.96], [7.058, 3.302, 5.969], [10.161, 6.959, 11.527], [3.235, 7.188, 17.031], [5.545, 3.432, 5.353], [0.199, 7.421, 7.866], [0.325, 6.076, 12.73], [7.188, 7.417, 20.534], [7.305, 5.852, 15.795], [4.286, 3.819, 23.126], [0.404, 3.822, 24.601], [0.521, 9.181, 20.602], [8.629, 7.302, 19.057], [5.702, 5.574, 22.644], [3.172, 5.569, 22.838], [2.846, 0.318, 24.649], [4.791, 9.544, 18.709], [6.95, 2.068, 24.227], [5.834, 5.618, 20.465], [8.423, 5.569, 22.839], [6.951, 9.068, 24.227], [1.791, 0.306, 20.612], [7.289, 5.581, 18.774], [7.244, 8.754, 18.286], [8.095, 7.317, 24.65], [5.655, 3.822, 24.599], [5.699, 2.072, 22.641], [0.699, 2.08, 20.486], [1.701, 9.066, 24.228], [7.043, 3.923, 20.836], [9.801, 3.811, 21.04], [1.701, 5.568, 24.229], [4.288, 7.319, 23.128], [7.277, 9.427, 12.989], [9.919, 8.945, 18.923], [1.701, 2.068, 24.227], [0.405, 0.322, 24.6], [2.372, 10.041, 17.472], [9.538, 3.819, 23.127], [9.537, 7.32, 23.127], [0.404, 7.323, 24.603], [0.45, 2.073, 22.643], [9.409, 6.878, 17.06], [9.81, 0.322, 20.969], [3.159, 3.928, 19.174], [0.688, 5.423, 20.593], [3.173, 9.068, 22.839], [4.451, 0.262, 20.988], [3.289, 0.464, 19.266], [8.096, 0.318, 24.649], [8.628, 4.06, 17.153], [5.897, 9.626, 17.025], [4.492, 3.916, 20.943], [2.846, 7.316, 24.651], [3.172, 2.071, 22.838], [4.703, 0.622, 16.224], [8.422, 9.07, 22.839], [6.25, 4.769, 17.118], [2.847, 3.818, 24.652], [6.811, 1.557, 13.983], [9.536, 0.32, 23.126], [7.442, 0.407, 16.557], [8.493, 3.822, 19.408], [2.125, 8.427, 19.521], [4.286, 0.32, 23.126], [5.654, 0.323, 24.599], [0.452, 5.573, 22.644], [8.423, 2.07, 22.837], [5.654, 7.322, 24.602], [5.826, 9.012, 20.479], [0.451, 9.072, 22.643], [9.865, 2.313, 19.002], [9.796, 5.482, 19.135], [6.951, 5.568, 24.228], [5.701, 9.072, 22.644], [7.18, 2.386, 18.86], [2.096, 5.674, 19.284], [8.097, 3.818, 24.651], [5.907, 2.131, 20.472], [10.248, 4.85, 14.913], [8.553, 0.412, 18.831], [1.827, 3.726, 20.82], [1.852, 4.028, 13.279], [10.166, 5.167, 16.887], [4.798, 5.59, 15.791], [10.043, 7.305, 20.923], [2.068, 2.131, 18.873], [3.928, 2.875, 14.458], [2.555, 0.472, 14.428], [5.772, 8.301, 15.598], [8.049, 9.832, 9.611], [9.59, 10.271, 13.936], [1.763, 8.257, 17.672], [4.511, 2.073, 19.025], [0.294, 0.173, 11.854], [3.22, 1.641, 15.793], [6.924, 0.264, 20.462], [6.533, 6.954, 14.537], [2.852, 4.369, 17.047], [4.658, 7.306, 20.958], [7.757, 1.998, 15.509], [6.442, 0.47, 12.26]]}, "structure_after_r2SCAN": {"cell_angstrom": [10.5, 10.5, 30.0], "elements": "O Si Si O O Si Si O O Si O O Si O O O O O Si O O O O O O O O O Si O O Si O O O Si Si O O O Si O O O Si O O Si O O Si Si Si O Si O O O O Si O O Si Si Si O Si Si O O O O O O Hf O Hf Hf O O O O Hf Hf O Hf O O O O O O Hf Hf O O Hf Hf O O Hf O O Hf Hf O O O O Hf Hf O O Hf O O Hf O O O O O Hf O O Hf O Hf O Hf O O O O Hf O O O Hf O O O O Hf O La O O Te O O O O O O O O Te O La Te O Te O O Te Te", "tags": "01110100000101101000111101010101000000001111011110100011100101011101100111221122212122111222121122112212222111121121112212121211122222121122112111111111111111111111111", "positions_angstrom": [[0.079, 10.281, 7.7], [9.88, 2.726, 10.37], [7.317, 6.431, 10.064], [9.996, 1.228, 9.712], [1.404, 2.57, 7.496], [7.163, 3.736, 8.992], [5.028, 10.358, 7.064], [2.867, 2.865, 5.386], [10.083, 4.404, 7.72], [9.795, 4.608, 6.108], [2.537, 8.238, 8.468], [8.449, 3.239, 9.816], [1.362, 2.436, 5.875], [5.155, 5.174, 18.549], [0.686, 3.599, 9.838], [9.0, 10.304, 5.541], [8.766, 6.54, 10.833], [5.268, 10.115, 8.644], [1.043, 3.939, 8.296], [8.203, 4.44, 5.757], [0.117, 9.341, 9.769], [6.23, 5.827, 11.152], [8.379, 7.91, 14.417], [2.56, 9.859, 12.071], [4.459, 1.349, 6.761], [6.572, 3.186, 15.942], [0.972, 0.906, 5.484], [5.808, 9.66, 11.0], [0.024, 10.211, 6.063], [9.786, 8.443, 12.232], [4.045, 9.175, 6.531], [3.315, 3.332, 12.955], [6.815, 3.069, 7.54], [0.403, 8.743, 5.541], [2.076, 5.134, 7.901], [9.358, 0.05, 8.752], [3.682, 5.298, 8.123], [0.218, 3.483, 5.348], [10.279, 6.094, 5.658], [7.656, 1.917, 5.422], [5.106, 4.707, 10.746], [4.975, 0.293, 13.137], [5.887, 3.482, 10.001], [4.362, 4.209, 12.093], [0.621, 7.326, 6.282], [4.029, 5.328, 9.707], [10.028, 2.404, 11.912], [6.472, 9.366, 9.556], [6.657, 7.756, 9.4], [2.228, 7.192, 6.071], [3.376, 0.421, 12.878], [4.264, 2.882, 6.232], [7.805, 0.562, 6.286], [8.265, 0.832, 7.831], [1.141, 5.341, 13.872], [3.033, 1.905, 12.214], [7.346, 5.351, 8.845], [6.435, 10.212, 6.282], [4.238, 3.925, 7.49], [3.404, 5.863, 16.09], [4.31, 6.599, 7.37], [0.882, 7.08, 10.385], [3.308, 7.849, 7.08], [8.893, 9.11, 13.464], [0.983, 8.12, 9.108], [2.298, 6.052, 14.837], [7.058, 3.302, 5.969], [10.2, 7.025, 11.497], [3.352, 7.372, 16.859], [5.545, 3.432, 5.353], [0.199, 7.421, 7.866], [0.391, 6.166, 12.697], [7.455, 7.646, 20.396], [7.461, 6.069, 15.786], [4.563, 4.04, 22.989], [0.681, 4.043, 24.463], [0.749, 9.408, 20.448], [8.861, 7.529, 18.897], [5.978, 5.795, 22.506], [3.449, 5.79, 22.701], [3.123, 0.539, 24.512], [5.026, 9.746, 18.584], [7.227, 2.289, 24.089], [6.08, 5.83, 20.33], [8.7, 5.79, 22.701], [7.228, 9.288, 24.089], [2.042, 0.504, 20.498], [7.515, 5.793, 18.662], [7.471, 8.971, 18.137], [8.372, 7.538, 24.513], [5.932, 4.043, 24.461], [5.976, 2.293, 22.504], [0.937, 2.286, 20.35], [1.978, 9.287, 24.091], [7.296, 4.142, 20.729], [10.058, 4.02, 20.909], [1.978, 5.789, 24.092], [4.564, 7.54, 22.99], [7.431, 9.62, 12.905], [10.131, 9.179, 18.77], [1.977, 2.289, 24.089], [0.682, 0.543, 24.462], [2.681, 10.305, 17.245], [9.815, 4.04, 22.989], [9.814, 7.541, 22.989], [0.681, 7.544, 24.465], [0.727, 2.294, 22.506], [9.677, 7.063, 16.917], [10.053, 0.536, 20.81], [3.382, 4.13, 19.051], [0.933, 5.647, 20.459], [3.45, 9.289, 22.701], [4.712, 0.488, 20.851], [3.533, 0.663, 19.153], [8.373, 0.538, 24.512], [8.836, 4.257, 17.065], [6.097, 9.821, 16.886], [4.745, 4.127, 20.809], [3.122, 7.537, 24.514], [3.449, 2.292, 22.7], [4.939, 0.837, 16.095], [8.699, 9.29, 22.701], [6.494, 4.863, 17.037], [3.124, 4.039, 24.515], [7.063, 1.749, 13.721], [9.813, 0.541, 22.988], [7.644, 0.597, 16.365], [8.735, 4.044, 19.304], [2.31, 8.714, 19.241], [4.563, 0.54, 22.988], [5.931, 0.544, 24.462], [0.729, 5.794, 22.507], [8.7, 2.291, 22.699], [5.931, 7.543, 24.465], [6.089, 9.224, 20.338], [0.728, 9.293, 22.505], [10.089, 2.528, 18.87], [10.027, 5.699, 19.011], [7.228, 5.789, 24.091], [5.978, 9.293, 22.506], [7.368, 2.668, 18.689], [2.366, 5.908, 19.199], [8.374, 4.039, 24.514], [6.137, 2.36, 20.332], [10.394, 4.933, 14.853], [8.762, 0.648, 18.648], [2.064, 3.93, 20.681], [1.914, 4.09, 13.185], [10.379, 5.332, 16.782], [4.988, 5.751, 15.688], [10.312, 7.533, 20.781], [2.296, 2.317, 18.751], [3.986, 2.951, 14.406], [2.726, 0.494, 14.415], [5.873, 8.455, 15.523], [8.054, 9.834, 9.608], [9.767, 10.341, 13.914], [1.951, 8.56, 17.404], [4.74, 2.271, 18.889], [0.447, 0.216, 11.816], [3.347, 1.702, 15.753], [7.171, 0.5, 20.285], [6.619, 7.076, 14.504], [3.053, 4.549, 16.958], [4.921, 7.531, 20.814], [7.969, 2.147, 15.268], [6.535, 0.567, 12.108]]}, "run_times": ["melt and quench of 2 cells with the learned potential PET-MAD, 64 runs (167 atoms): 2,096 to 5,328 s each on 4 vCPUs (AMD EPYC, Intel Xeon).", "r²SCAN relaxation, 128 runs (167 atoms): 142 to 1,165 s each on 16 vCPUs (AMD EPYC, Intel Xeon).", "HSE06 single point, 4 runs (167 atoms): 651 to 1,505 s each on 16 vCPUs (AMD EPYC, Intel Xeon)."]}